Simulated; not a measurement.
{"formula": "YVF5", "space_group": "C2/c", "property": "band gap and magnetic moments under pressure", "method": {"name": "r²SCAN+U (U = 1 eV on V), from cells of slightly less and more volume with the shape and atoms relaxed, at 0 K", "program": "dft", "known_error": "In our tests of r²SCAN on nine mostly stiff crystals without moments, the gap's dE/d ln V was on average 1.0 eV from the measured one and its dE/dP 7 meV per GPa, though a soft crystal's error per GPa can be many times that, and those tests say nothing of a magnet's slopes."}, "notes": ["The remaining notes are on the crystal's structure and ground state.", "In our tests on five chlorides and bromides, the gap in r²SCAN with a U was up to 1.5 eV too narrow. We have tested no fluoride, whose gap may be several eV too narrow.", "r²SCAN+U can choose the wrong magnetic order, or give one to a crystal that really has none."], "caution": "The crystal's structure or ground state is in some doubt; see the notes after the results.", "structure": {"cell": {"a": 9.117, "b": 6.698, "c": 7.598, "beta": 114.3}, "sites": [["Y", "4e", 0, 0.45, 0.25], ["V", "4a", 0, 0, 0], ["F", "4e", 0, 0.1168, 0.25], ["F", "8f", 0.0082, 0.314, 0.9648], ["F", "8f", 0.245, 0.0271, 0.627]], "relaxed_in": "r²SCAN+U (U = 1 eV on V)", "starting_structure": "a calculated one from the Alexandria database"}, "values": {"gap_slope_with_pressure_meV_per_GPa": -18.7, "gap_slope_with_log_volume_eV": 1.74, "least_direct_gap_slope_with_log_volume_eV": 1.7, "log_moment_slope_with_log_volume": 0.06, "hydrostatic_bulk_modulus_GPa": 93.3}, "ground_state": {"method": "r²SCAN+U", "program": "dft", "energy_above_hull_meV_per_atom": 69, "band_gap_eV": 2.82, "magnetic_order": "antiferromagnetic", "kind_of_order_is_decided_in_this_method": false}, "notes_on_the_results": {"notes": ["With 2% less and more volume (steps of 0.02 in ln V), and the shape and atoms relaxed, in the same magnetic order, the pressure changes by +1.94 and −1.79 GPa, which is a bulk modulus of 93.3 GPa. Each 1% of volume changes a by 0.33%, b by 0.35% and c by 0.36%, and the angles too.", "The r²SCAN+U gap changes by −34 meV when squeezed and by +36 meV when stretched, so dE/d ln V is 1.74 eV and dE/dP is −18.7 meV per GPa.", "The least direct gap changes by −33 meV when squeezed and by +35 meV when stretched, so its dE/d ln V is 1.70 eV and its dE/dP is −18.2 meV per GPa.", "The integral of the spin density's size, which is 0.43 μB per atom, changes by −0.11% when squeezed and by +0.11% when stretched, so d ln m/d ln V is 0.06.", "The remaining notes are on the crystal's structure and ground state.", "The magnetic order is undecided, since the lowest states are too close to rank with confidence.", "The gap depends on the order: in r²SCAN+U and on the same k-points, another state, with a net moment of 3.0 μB per formula unit, has a gap that is 0.31 eV narrower."]}, "run_times": {"this_property": ["r²SCAN+U relaxation in a fixed cell, 7 runs (14 atoms, 192 k-points, spin-polarised): from 21 s (1 step) to 50 s (3 steps) on 16 vCPUs, summing to 4.2 min.", "r²SCAN+U single point with band energies, 3 runs (14 atoms, 192 k-points, spin-polarised): from 16 s to 31 s (both of those: bands at 92 k-points) on 16 vCPUs, summing to 76 s.", "Together these used 87 vCPU-minutes."]}}